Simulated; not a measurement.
{"formula": "Zr2CoP", "space_group": "P2_1/m", "property": "surface energy and work function", "of": {"face": "(0 0 1)", "termination": "Zr, with P at 0.92 Å beneath it as cut"}, "method": {"name": "r²SCAN on a slab", "program": "dft", "known_error": "In our r²SCAN tests on four faces of Fe and Ni, work functions were 0.25 to 1.0 eV too low, and Fe's mean surface energy matched measurement; other magnets' are untested."}, "notes": ["Those differ slightly, which adds to the error of any difference between the runs, and can by itself fail a check.", "The slab was started in the crystal's magnetic order, and no other was tried at the face.", "The surface stress is rough: in our test on one face of a metal, it went from 0.8 to 1.9 N/m with the mesh and the thickness.", "The moments are sizes, for each element's outermost atoms, however deep those lie. Each is within a sphere whose radius is about 0.4 of its atom's shortest bond, so a change in that bond at the face changes the value by that alone.", "The slab is bare and stoichiometric. A learned potential (PET-OMat) chose its cut and starting positions, from which r²SCAN relaxed it. A reconstruction may have been missed, and no other thickness was tried.", "The remaining notes are on the crystal's structure and ground state.", "r²SCAN puts the magnetic metals Cr, Fe and Co too low in energy beside many of their compounds, so one that has been made can seem unstable, most of all where that element is among its competing phases."], "caution": "The crystal's structure or ground state is in some doubt; see the notes after the results.", "structure": {"cell": {"a": 5.245, "b": 3.634, "c": 7.455, "beta": 109.98}, "sites": [["Zr", "2e", 0.2051, 0.25, 0.42], ["Zr", "2e", 0.7247, 0.25, 0.936], ["Co", "2e", 0.1414, 0.25, 0.7889], ["P", "2e", 0.6408, 0.25, 0.2888]], "relaxed_in": "r²SCAN", "starting_structure": "a calculated one from the Materials Project", "slab": {"atoms": 32, "thickness_A": 14.0, "surface_cell": {"a": 6.38, "b": 6.38, "gamma": 69.4}}}, "values": {"surface_energy_J_per_m2": 2.02, "work_function_eV": 2.48, "tensile_surface_stress_averaged_over_directions_N_per_m": -0.3, "outer_atoms_move_out_from_slab_middle_A": {"Zr": -0.31}, "moment_within_spheres_of_topmost_atoms_μB": {"Co": 0.01}, "their_moment_within_spheres_in_the_crystal_μB": {"Co": 0.82}}, "ground_state": {"method": "r²SCAN", "program": "dft", "energy_above_hull_meV_per_atom": 12, "magnetic_order": "antiferromagnetic"}, "notes_on_the_results": {"notes": ["The cut breaks 21.0 Zr–P (2.73 Å), 21.0 Zr–Zr (3.33 to 3.43 Å) and 10.5 Zr–Co (2.88 Å) bonds per nm², for the two new faces together.", "The remaining notes are on the crystal's structure and ground state.", "DFT often gives a metal weak moments that the real one lacks, so this one's may not be real."]}, "run_times": {"this_property": ["The learned potential PET-OMat, first guess at the structure, which DFT may not use (16 atoms): 7 s on 4 vCPUs (Intel Xeon).", "The learned potential PET-OMat, screening and relaxations of candidate slabs, 3 runs (at most 96 atoms): from 49 s (1 face) to 4.2 min (13 faces) on 16 vCPUs, summing to 5.9 min.", "r²SCAN relaxation in a fixed cell, 3 runs (spin-polarised, cell with vacuum, 6 steps): from 2.0 min (32 atoms, 36 k-points) to 4.3 min (48 atoms, 25 k-points) on 16 vCPUs (AMD EPYC), summing to 9.8 min.", "r²SCAN single point, 6 runs (spin-polarised): from 1.7 min (16 atoms, 810 k-points) to 6.7 min (48 atoms, 64 k-points, cell with vacuum) on 16 vCPUs (AMD EPYC), summing to 20 min.", "r²SCAN relaxation in a fixed cell (32 atoms, 36 k-points, spin-polarised, cell with vacuum, 7 steps): 19 min on 16 vCPUs (AMD EPYC).", "Together these used 14 vCPU-hours.", "These runs were for 3 cuts of its faces together."]}}